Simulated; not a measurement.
{"formula": "Fe3CoGa", "space_group": "Cm", "property": "magnetic moments under pressure", "method": {"name": "r²SCAN, from cells of slightly less and more volume with the shape and atoms relaxed, at 0 K", "program": "dft", "known_error": "In our tests of r²SCAN on three strongly magnetic metals, the net moment's fall with pressure was within 12% of the measured one in two of them, but three times too small in YFe₂, and in 29 crystals whose d ln m/d ln V was 1 or more, another meta-GGA found no magnetic order in half, and typically differed by a factor of two in the rest."}, "notes": ["The remaining notes are on the crystal's structure and ground state.", "r²SCAN puts the magnetic metals Cr, Fe and Co too low in energy beside many of their compounds, so one that has been made can seem unstable, most of all where that element is among its competing phases.", "r²SCAN can give a metal moments that are too large, or that the real one lacks, and can choose the wrong order."], "structure": {"cell": {"a": 11.75, "b": 4.123, "c": 5.017, "beta": 100.32}, "sites": [["Fe", "2a", 0, 0, 0], ["Fe", "2a", 0.0096, 0, 0.5051], ["Fe", "2a", 0.2008, 0, 0.3994], ["Fe", "2a", 0.2046, 0, 0.9035], ["Fe", "2a", 0.4072, 0, 0.7891], ["Fe", "2a", 0.6092, 0, 0.1962], ["Co", "2a", 0.5982, 0, 0.6956], ["Co", "2a", 0.8002, 0, 0.0941], ["Ga", "2a", 0.4038, 0, 0.2786], ["Ga", "2a", 0.7993, 0, 0.6061]], "relaxed_in": "r²SCAN", "starting_structure": "a calculated one from the Alexandria database"}, "values": {"log_moment_slope_with_log_volume": 0.57, "hydrostatic_bulk_modulus_GPa": 167}, "ground_state": {"method": "r²SCAN", "program": "dft", "energy_above_hull_meV_per_atom": 57, "magnetic_order": "ferromagnetic"}, "notes_on_the_results": {"notes": ["With 2% less and more volume (steps of 0.02 in ln V), and the shape and atoms relaxed, in the same magnetic order, the pressure changes by +3.46 and −3.20 GPa, which is a bulk modulus of 167 GPa. Each 1% of volume changes a by 0.33%, b by 0.32% and c by 0.35%, and the angles too.", "The integral of the spin density's size, which is 2.16 μB per atom, changes by −1.19% when squeezed and by +1.10% when stretched, so d ln m/d ln V is 0.57. The net moment changes by −0.097 and +0.085 μB per formula unit."]}, "run_times": {"this_property": ["r²SCAN relaxation in a fixed cell, 7 runs (10 atoms, 800 k-points, spin-polarised): from 47 s (1 step) to 1.7 min (4 steps) on 16 vCPUs (AMD EPYC), summing to 9.0 min."]}}